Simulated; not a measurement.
{"formula": "C6H18CoHgN4Sb2Se5", "space_group": "P-1", "property": "Mössbauer parameters", "of": {"nucleus": "121Sb"}, "method": {"name": "r²SCAN+rVV10", "program": "dft", "known_error": "In our tests its isomer shifts missed 16 measured ones by 0.5 mm/s on average, and its quadrupole couplings missed 83 measured ones of various elements, three of them Sb's, by 10% in the median."}, "notes": ["The parameters are for atoms at rest. Velocities are for the γ ray of 37.13 keV. The coupling is eQVzz, for the ground level's tabulated quadrupole moment Q of −543 mb (Stone, IAEA, INDC(NDS)-0833, 2021). A site's number counts its element's sites in the structure's order.", "The hyperfine field rests on the calculated magnetic order, leaves out its orbital and dipolar parts, and isn't given as a value. At Sb in Pd₂MnSb it was 15% too large (Phys. Rev. C 13, OSTI 7362589).", "The isomer shift is against InSb, from the density at the nucleus by a straight line that is fitted to the measured shifts of 16 sites. In our tests that line put InSb itself at +0.47 mm/s, and not at zero. How well it ranks similar crystals hasn't been tested.", "Spin–orbit coupling is left out, which can move the gradients at and beside Hg and Sb. In our tests it moved some heavy elements' by next to nothing, and Bi's in Bi₂Se₃ by over half.", "The gradients are those of the magnetic state, whose order, uneven filling of the orbitals or slight distortion can give a site a gradient or an asymmetry that the structure's symmetry forbids.", "The remaining notes are on the crystal's structure and ground state.", "Without a U, the gap in r²SCAN+rVV10 of a compound with moments on an open d shell can be several times too narrow.", "r²SCAN+rVV10 can choose the wrong magnetic order, or give one to a crystal that really has none."], "structure": {"cell": {"a": 7.467, "b": 10.552, "c": 12.591, "alpha": 69.29, "beta": 79.85, "gamma": 88.17}, "sites": [["N", "2i", 0.0136, 0.2607, 0.275], ["N", "2i", 0.1674, 0.961, 0.2373], ["N", "2i", 0.2133, 0.2252, 0.08], ["N", "2i", 0.4772, 0.2267, 0.209], ["H", "2i", -0.0052, 0.1143, 0.0689], ["H", "2i", 0.0373, 0.3655, 0.9848], ["H", "2i", 0.0312, 0.9353, 0.2649], ["H", "2i", 0.0589, 0.3457, 0.2852], ["H", "2i", 0.0838, 0.7842, 0.654], ["H", "2i", 0.1541, 0.6125, 0.8378], ["H", "2i", 0.1462, 0.7846, 0.8275], ["H", "2i", 0.1648, 0.4267, 0.064], ["H", "2i", 0.1567, 0.9017, 0.0931], ["H", "2i", 0.1799, 0.1412, 0.9535], ["H", "2i", 0.2358, 0.8805, 0.2823], ["H", "2i", 0.362, 0.9805, 0.0917], ["H", "2i", 0.3633, 0.6465, 0.9505], ["H", "2i", 0.4018, 0.3456, 0.9326], ["H", "2i", 0.4313, 0.4192, 0.0989], ["H", "2i", 0.435, 0.8506, 0.7888], ["H", "2i", 0.4736, 0.1836, 0.0092], ["H", "2i", 0.4857, 0.7271, 0.7387], ["Hg", "2i", 0.159, 0.3328, 0.7196], ["Co", "2i", 0.2243, 0.1309, 0.2733], ["Sb", "2i", 0.2982, 0.5736, 0.378], ["Sb", "2i", 0.4287, 0.1719, 0.5326], ["C", "2i", 0.0647, 0.6983, 0.8313], ["C", "2i", 0.0894, 0.3384, 0.0662], ["C", "2i", 0.1434, 0.1186, 0.0469], ["C", "2i", 0.2138, 0.983, 0.113], ["C", "2i", 0.3999, 0.2708, 0.0197], ["C", "2i", 0.4944, 0.3273, 0.0911], ["Se", "2i", 0.1258, 0.342, 0.4959], ["Se", "2i", 0.1644, 0.6145, 0.1924], ["Se", "2i", 0.2542, 0.003, 0.4756], ["Se", "2i", 0.3192, 0.0885, 0.7537], ["Se", "2i", 0.4028, 0.5263, 0.6858]], "relaxed_in": "r²SCAN+rVV10", "starting_structure": "a measured one from the Crystallography Open Database"}, "values": {"sites": {"Sb1": {"isomer_shift_mm_per_s": -3.53, "quadrupole_coupling_mm_per_s": 9.96, "Vzz_1e21_V_per_m2": -22.7, "asymmetry": 0.13, "Vzz_axis": "at 55° to its shortest bond (to Se)", "contact_hyperfine_field_T": null}, "Sb2": {"isomer_shift_mm_per_s": -5.27, "quadrupole_coupling_mm_per_s": 7.4, "Vzz_1e21_V_per_m2": -16.9, "asymmetry": 0.73, "Vzz_axis": "at 49° to its shortest bond (to Se)", "contact_hyperfine_field_T": null}}, "mean_isomer_shift_mm_per_s": -4.4}, "ground_state": {"method": "r²SCAN+rVV10", "program": "dft", "energy_above_hull_meV_per_atom": 71, "magnetic_order": "antiferromagnetic"}, "notes_on_the_results": {"notes": ["At Sb1 the calculation gives a contact hyperfine field of size 0.4 T.", "At Sb2 the calculation gives a contact hyperfine field of size 3.4 T.", "By Löwdin's projections, Sb1's valence shell holds 1.80 s and 2.64 p electrons, of which the p orbital along the axis of Vzz holds 1.06 electrons, and the two across it 0.79 each on average; Sb2's valence shell holds 1.87 s and 2.57 p electrons, of which the p orbital along the axis of Vzz holds 0.96 electrons, and the two across it 0.80 each on average. These counts move charge from anions to cations, so they compare only between sites with like neighbours, and to about 0.03 electron. In our tests such counts followed large changes of a gradient, but not always those of about 10%. In a few test crystals an s electron was worth about −19 mm/s of shift, and a p electron +1."]}, "run_times": {"this_property": ["r²SCAN+rVV10 single point with electric field gradients (74 atoms, 48 k-points, spin-polarised): 11 min on 16 vCPUs (Intel Xeon).", "r²SCAN+rVV10 single point (74 atoms, 48 k-points, spin-polarised): 9.2 min on 16 vCPUs (Intel Xeon).", "Together these used 5.3 vCPU-hours."]}}